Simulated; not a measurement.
{"formula": "Ca5InSn4", "space_group": "P4/mmm", "property": "orbital make-up of the electronic states", "method": {"name": "r²SCAN, with Löwdin's projections of the states", "program": "our DFT code", "known_error": "In our tests on 61 crystals, our DFT code and VASP agreed within 0.05 eV on a centre and 1 point on a share nine times in ten, but another choice of orbitals often changes a share by 10 to 60% of itself, and typically moves a centre by 0.1 eV, or by 0.3 for an early metal's d and 0.7 for a metal's p."}, "notes": ["Our DFT code projects the states on free atoms' orbitals, made orthogonal by Löwdin's method, and our own script averages over energy, so counts and shares are approximate.", "A shell's centre is the mean energy of the middle 80% of its filled states, over all its element's atoms, and its marks are the means around their 10% and 90% points. Its count includes its share of the bonds, so a formally empty shell has one too.", "Energies are from the Fermi level, and states are counted down to −17 eV. A shell may have gaps between its marks, so its centre is a mean and needn't be a level. Weight in a distant band can pull a mark far out, and the centre too.", "Densities of states are of both spins, and are converged to about 5%, except beside narrow peaks and in dips. Those at the Fermi level are averaged over about 0.1 eV, so beside a steep edge they take in its tail.", "The rest of the states lies in shells that aren't named, such as most elements' outer s, or in no orbital, as between the atoms. Most metals' empty p shells aren't projected on, so their neighbours' counts and shares take in part of that weight.", "The empty d shell of Ca is projected on for the shares, and not for the counts.", "The d shell of Ca is wide enough to take in part of the neighbours' states, so its weight at the Fermi level can be too high.", "These states are calculated without spin–orbit coupling, which would split In 5p and Sn 5p."], "structure": {"cell": {"a": 3.473, "c": 22.93}, "sites": [["Ca", "1a", 0, 0, 0], ["Ca", "2g", 0, 0, 0.1996], ["Ca", "2g", 0, 0, 0.3973], ["In", "1d", 0.5, 0.5, 0.5], ["Sn", "2h", 0.5, 0.5, 0.0995], ["Sn", "2h", 0.5, 0.5, 0.2985]], "relaxed_in": "r²SCAN", "starting_structure": "a calculated one from the Alexandria database"}, "values": {"filled_shells": {"In 5s": {"electrons_per_atom": 1.5, "centre_eV": -5.11, "lower_mark_eV": -6.8, "upper_mark_eV": -2.4}, "In 5p": {"electrons_per_atom": 2.8, "centre_eV": -1.47, "lower_mark_eV": -4.7, "upper_mark_eV": -0.3}, "Sn 5s": {"electrons_per_atom": 1.7, "centre_eV": -7.15, "lower_mark_eV": -8.7, "upper_mark_eV": -3.6}, "Sn 5p": {"electrons_per_atom": 3.5, "centre_eV": -2.04, "lower_mark_eV": -4.5, "upper_mark_eV": -0.6}}, "states_at_the_fermi_level_per_eV_per_atom": 0.37, "mean_states_per_eV_per_atom_in_ranges_from_the_fermi_level": {"−1.5 to 0 eV": 0.51, "−0.3 to 0 eV": 0.4, "0 to 0.3 eV": 0.31, "0 to 1.5 eV": 0.43}, "shares_at_the_fermi_level_percent": {"Sn 5p": 43, "Ca 3d": 31, "In 5p": 14, "Sn 5s": 6, "In 5s": 1, "the rest": 4}, "states_at_the_fermi_level_per_eV_per_atom_of_its_element": {"Ca 3d": 0.23, "In 5s": 0.05, "In 5p": 0.51, "Sn 5s": 0.053, "Sn 5p": 0.4}}, "ground_state": {"method": "r²SCAN", "program": "our DFT code", "energy_above_hull_meV_per_atom": 74, "magnetic_order": "none"}, "notes_on_the_results": {"notes": ["Within 1.5 eV of the Fermi level the density of states, per eV and atom and averaged over about 0.1 eV, is highest (0.67) at the upper end of that range. Within 1.5 eV of the Fermi level it is lowest (0.31) at +0.15 eV."]}, "run_times": {"this_property": ["Our DFT code, r²SCAN single point with density of states, 2 runs (10 atoms, 300 k-points, 1,083-point k-mesh for the density of states): 15 to 18 s each on 16 vCPUs (AMD EPYC).", "Of these, the runs added for the analysis of the shells (methods run: r²SCAN) used 4.8 vCPU-minutes.", "Of these, the runs added for the analysis of the Fermi level (methods run: r²SCAN) used 4.0 vCPU-minutes.", "A calculation may also rest on runs that weren't added for it."]}}